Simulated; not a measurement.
{"formula": "BaAsF5", "space_group": "Pbcm", "property": "lattice thermal conductivity", "of": {"temperature_K": 300}, "method": {"name": "the phonons' Boltzmann equation with three-phonon, four-phonon and isotope scattering, and wave-like tunnelling between branches, on forces from r²SCAN", "program": "The DFT code, phono3py 4.13 and FourPhonon 1.3, with our own scripts for the force constants", "known_error": "In our tests near 300 K, some in PBEsol, crystals that were too anharmonic for this method or had imaginary modes came out at 0.3 to 4 times the measured value."}, "notes": ["The crystal is taken as perfectly ordered, and any mixing of its elements on one kind of site, as in a solid solution, would usually lower the conductivity, and greatly if their masses differ widely.", "An element's sites are numbered in the order in which the structure lists them.", "Wavevectors q are in the reciprocal axes of the conventional cell.", "The remaining notes are on the crystal's structure and ground state.", "The gap of a halide in r²SCAN is typically 25 to 35% too narrow, by our tests."], "caution": "Some of these results are doubtful; see the notes after them.", "values": {"conductivity_W_per_m_K": null}, "structure": {"cell": {"a": 4.672, "b": 9.219, "c": 11.017}, "sites": [["Ba", "4c", -0.016, 0.25, 0], ["As", "4d", 0.3785, 0.5636, 0.25], ["F", "4d", 0.1123, 0.7053, 0.25], ["F", "8e", 0.1223, 0.011, 0.6214], ["F", "8e", 0.4678, 0.1877, 0.12]], "relaxed_in": "r²SCAN", "starting_structure": "a guess, made by putting other elements into another crystal's structure, and relaxing or resizing it with learned potentials"}, "ground_state": {"method": "r²SCAN", "program": "dft", "energy_above_hull_meV_per_atom": 0, "magnetic_order": "none"}, "notes_on_the_results": {"notes": ["The conductivity isn't settled, since at 300 K the calculated widths of its phonons are on average 12.8% of their frequencies, and we trust this perturbation theory only up to 8%. Without four-phonon scattering, whose calculated rates are unsure once they are so high, the mean width would be 8.4%. The fitted force constants give no imaginary phonon.", "The solution itself came to 0.85 W/(m K), as a mean over directions. That and the figures below may be far off, and count as no values. In our tests, crystals that were too anharmonic mostly came out at 0.4 to 0.9 times their measured conductivities, but CuI at 4 times. The force constants were fitted to the forces in 50 randomly displaced supercells, with Born charges found by perturbation theory with r²SCAN.", "By direction, the solution came to 0.67 W/(m K) along a, 0.68 along b and 1.19 along c.", "The heat capacity is 2.16 MJ/(m³ K). In displacements as large as classical thermal motion's, the cubic forces are 19% of the harmonic ones. The strongest bonds set that figure, which says little of a loosely held atom. Over all the modes, most of which carry little heat, the phonons' widths are on average 12.8% of their frequencies, and would be 8.4% without four-phonon scattering. Four-phonon collisions make 23% of the scattering of those that carry the heat.", "Half of the heat is carried by phonons below 33 cm⁻¹, and nine tenths below 165, in a spectrum that reaches 595 and whose widest gap runs from 481 to 568. Half is carried by free paths of over 4.5 nm, in modes that hold 0.79% of the heat capacity. Half is carried by phonons that are faster than 1.7 km/s, and half by those that live longer than 2.7 ps. These medians follow whichever modes still carry the heat, so more scattering can raise them.", "By frequency, in steps of 50 cm⁻¹ from zero, the shares of the heat are 63, 16, 9, 2, 1, 1, 2 and 2%, with 3% above 400. By branch, counted from the lowest at each wavevector, the first 6 carry 23, 24, 13, 2, 3 and 2%, and the other 78 together 34%.", "These are the 8 modes with the largest shares of the heat on this mesh of 225 wavevectors, each with its number of equivalent wavevectors, its frequency, speed and lifetime, and their joint share: branch 2 at q = (0, 1/5, 0), ×2, 18 cm⁻¹, 2.4 km/s, 17 ps, 3.9%; branch 1 at q = (0, 0, 1/5), ×2, 14 cm⁻¹, 2.4 km/s, 21 ps, 3.7%; branch 2 at q = (1/9, 0, 0), ×2, 18 cm⁻¹, 2.3 km/s, 15 ps, 3.6%; branch 2 at q = (0, 0, 1/5), ×2, 15 cm⁻¹, 2.4 km/s, 18 ps, 3.2%; branch 2 at q = (1/9, 1/5, 0), ×4, 25 cm⁻¹, 2.3 km/s, 8.4 ps, 3.2%; branch 1 at q = (0, 1/5, 1/5), ×4, 18 cm⁻¹, 2.1 km/s, 11 ps, 3.1%; branch 1 at q = (1/9, 1/5, 1/5), ×8, 23 cm⁻¹, 1.7 km/s, 7.7 ps, 2.7%; branch 2 at q = (0, 1/5, 1/5), ×4, 18 cm⁻¹, 1.8 km/s, 10 ps, 2.2%. The modes nearest Γ also stand for the longer waves that the mesh misses, so their shares, and those of the lowest frequencies, depend on the mesh. The four-phonon rates are sampled at random, so the lifetime and share of a mode that is scattered mostly that way can be far off.", "It would be 18% higher without four-phonon scattering, the same with one isotope of each element, and the same by relaxation times. Tunnelling between modes gives 57% of it, or 0.48 W/(m K), which is left out of the shares of the heat above. Our own correction for the longest sound waves, which phono3py's mesh samples poorly, gives 7% of the conductivity. In grains of 100 nm, whose walls scatter every phonon, it is 0.81 W/(m K), or 95% as much. That includes 0.48 W/(m K) of tunnelling, which was calculated again with the walls' scattering added to the modes' widths. Of the heat in those grains, tunnelling aside, half is carried below 37 cm⁻¹ and nine tenths below 282, and the lowest three branches carry 55%. With tunnelling, the conductivity within such a grain is 0.64 W/(m K) along a, 0.64 along b and 1.14 along c. Tunnelling isn't calculated again for the mean values without four-phonon scattering and with one isotope of each element, but is held at 0.48 W/(m K).", "By the fitted force constants, the lowest optical mode at Γ is 35 cm⁻¹, with 46% of its kinetic energy on Ba, 34% on F (23% on F3) and 20% on As; and the lowest mode of the waves that double the cell, at q = (1/2, 0, 1/2), is 21 cm⁻¹, with 55% of its kinetic energy on F (27% on F3 and 27% on F2), 33% on As and 12% on Ba. Under 40 cm⁻¹ the fit can be off by tens of cm⁻¹, and can hide a weak instability. A mode can be low because its atoms are heavy, so these shares needn't show which atom is held most loosely.", "At 300 K its phonons are strongly damped. Heat then also shifts their frequencies, which is left out, and can change the value by a third or more.", "A separate calculation of its harmonic spectrum, by frozen waves, found no imaginary mode at its own wavevectors."]}, "run_times": {"this_property": ["Drawing of randomly displaced supercells: 2 s on 4 vCPUs (AMD EPYC).", "r²SCAN single point, 54 runs: from 6 s (84 atoms, 2 k-points) to 29 s (140 atoms, 4 k-points) on 16 vCPUs (AMD EPYC), summing to 14 min.", "r²SCAN DFPT permittivity and Born charges with their ground state (28 atoms, 24 k-points, further k-points of its own for the field's response): 23 s on 16 vCPUs (AMD EPYC).", "phono3py and FourPhonon, phonon Boltzmann transport with three-phonon scattering and randomly sampled four-phonon processes, after a fit of force constants to given forces (28 atoms, 225 three-phonon q-points): 8.2 min on 16 vCPUs (Intel Xeon).", "Together these used 6.1 vCPU-hours."]}}